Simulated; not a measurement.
{"formula": "Sr2MgBiSb", "space_group": "Cmc2_1", "property": "point defect", "of": {"defect": "O on Bi's site"}, "method": {"name": "r²SCAN+rVV10 supercell at one k-point, searched from several starting structures in PBEsol, corrected for its size, and set against HSE06's band edges", "program": "VASP 6.6.1, with our DFT code for the band edges and the permittivity, and pydefect 0.10.1 for the correction"}, "notes": ["Charges from +1 to −3 were calculated, in a supercell of 50 atoms whose images lie 12.2 Å apart. There, at one mean-value k-point, away from Γ, VASP relaxed 20 defect structures with PBEsol, and then, with r²SCAN+rVV10, the best at each charge that the defect held. A relaxation stops, often at its first step in the second functional, once it is predicted to gain under 4 meV more in the first or 8 meV in the second, and that gain is counted. One that runs out of steps may have up to 50 meV left. The size correction (after Kumagai and Oba) uses a static permittivity of 14.9 to 15.8 by axis.", "O₂ is taken as no richer than at 1000 K and 1 bar, and all else is at 0 K.", "The remaining notes are on the crystal's structure and ground state.", "Without spin–orbit coupling, the gap in r²SCAN+rVV10 of a compound of Pb, Bi or Po can be far wider than the real one, as it is in PbTe and Bi₂Te₃.", "With spin–orbit coupling a gap in r²SCAN+rVV10 is usually too narrow, so it needn't be nearer the real one than the gap without."], "values": {"host_band_gap_eV": 1.18, "stable_charges": [1, 0, -1], "transition_levels": [{"charges": "+1/0", "above_valence_band_eV": 0.8, "below_conduction_band_eV": 0.38}, {"charges": "0/-1", "above_valence_band_eV": 1.16, "below_conduction_band_eV": 0.02}], "formation_energy_with_fermi_level_at_valence_band_top_eV": {"+1": 1.61, "0": 2.4, "-1": 3.57, "-2": 4.83, "-3": 6.51}, "formation_energy_with_fermi_level_in_mid_gap_eV": 2.2, "growth_for_these_energies": {"favours_the_defect": "most", "chemical_potentials_from_elements_at_0_K_eV": {"O": -6.05, "Bi": -1.67}, "in_equilibrium_with": ["elemental Mg", "solid Sr₂MgSb₂ from OQMD", "solid Sr₅Bi₃ from the Materials Project", "solid MgO from the Materials Project"]}, "unpaired_electrons": {"+1": 0, "0": 1, "-1": 0}, "capture_of_a_carrier": {"charge_before": 0, "captures": "hole", "zero_phonon_line_eV": 0.79, "relaxation_energy_eV": 0.36, "mean_phonon_energy_meV": 27, "huang_rhys_factor": 13.4, "classical_barrier_to_nonradiative_capture_eV": 0.14, "emission_peak_if_radiative_eV": 0.44, "emission_width_at_300_K_eV": 0.33}}, "structure": {"cell": {"a": 4.822, "b": 18.128, "c": 7.845}, "sites": [["Sr", "4a", 0, 0.0262, 0], ["Sr", "4a", 0, 0.1993, 0.3149], ["Mg", "4a", 0, 0.4051, 0.1557], ["Bi", "4a", 0, 0.173, 0.7501], ["Sb", "4a", 0, 0.4371, 0.7875]], "relaxed_in": "r²SCAN+rVV10", "starting_structure": "a calculated one from the Open Quantum Materials Database"}, "ground_state": {"method": "r²SCAN+rVV10", "program": "our DFT code", "energy_above_hull_meV_per_atom": 0, "magnetic_order": "none"}, "notes_on_the_results": {"notes": ["Aligned by the mean electrostatic potential, HSE06's valence-band top lies 0.15 eV below r²SCAN+rVV10's, and its conduction-band bottom 0.04 eV above r²SCAN+rVV10's, whose gap is 0.98 eV with the supercell's settings. These values leave out spin–orbit coupling, which narrows the ground state's gap by 0.34 eV. Unless it is said below, a deep level stays put while those edges move, so its depth changes by that edge's shift.", "At a charge of +1, it has 2 Mg at 2.04 Å and 3 Sr at 2.57 to 3.06 Å, where Bi had 2 Mg at 2.89 Å and 4 Sr at 3.31 to 3.45 Å (of which 2 Sr are now 4.73 Å away), and lies 1.5 Å off the site. At a charge of 0, with one unpaired electron and 33% of the atoms' spin on one O and one Sr, it has 2 Mg at 2.02 Å and 3 Sr at 2.49 to 3.22 Å, where Bi had 2 Mg at 2.89 Å and 4 Sr at 3.31 to 3.45 Å (of which 2 Sr are now 4.75 to 4.81 Å away), and lies 1.7 Å off the site. At a charge of −1, it has 4 Sr at 2.38 to 2.45 Å, where Bi had 2 Mg at 2.89 Å and 4 Sr at 3.31 to 3.45 Å (of which 1 Sr is now 5.89 Å away and 2 Mg are now 4.17 to 4.23 Å away), and lies 2.1 Å off the site, and 3 Sr atoms have moved 0.8 to 1.0 Å towards the defect's site.", "At a charge of −3 it or the atoms near it can rearrange, but the best such structure that was found misses being stable by 0.59 eV where it comes nearest: it has 4 Sr at 2.37 to 2.41 Å, where Bi had 2 Mg at 2.89 Å and 4 Sr at 3.31 to 3.45 Å (of which 1 Sr is now 5.34 Å away and 2 Mg are now 4.12 to 4.20 Å away), and lies 2.1 Å off the site, and 3 Sr atoms have moved 1.0 Å towards the defect's site.", "At a charge of 0 the defect can capture a hole from the valence-band top, which frees 0.79 eV. The atoms then move, by 4.5 amu^½ Å in mass-weighted distance, and give 0.36 eV to phonons, so the emission peaks at 0.44 eV. Of that relaxation, 0.08 eV is the correction for the cell's size, mostly for the ions' polarisation beyond it. The motion and its forces are only those within the cell. By the forces that set off that motion, the phonons' mean energy is 27 meV, and so the Huang–Rhys factor is 13. That makes the band 0.23 eV wide at half its height in the cold, and 0.33 eV at 300 K. The two states' parabolas cross 0.14 eV up, which is the classical barrier to capture without light. Any error in HSE06's gap passes into these energies. Stiff modes rule the phonons' mean energy, so the Huang–Rhys factor is a lower bound. In our tests in GaN, this method's emission peaks were 0.15 to 0.9 eV too low.", "At a charge of −2, where it isn't stable, the last carriers may be the band's own, which only so small a cell holds near the defect. The level (0/−1) lies inside r²SCAN's own conduction band, and would leave the gap if it moved with that edge to HSE06's. The level (0/−1) lies so near the conduction-band bottom that the charge −1 may not be stable. At a charge of −1 it has moved so far that it is really an interstitial beside a vacancy. Only the nearest neighbours are listed, so longer bonds may be left out."], "on_the_method": {"known_error": "Twenty donors' levels were 0.15 eV from measured ones on average, but the seven deeper than 0.1 eV were 0.4 off and the worst 1.4; formation energies were 0.5 eV off for Schottky and Frenkel pairs, nearly all in halides, and a like calculation of neutral oxygen vacancies was 0.8 eV off."}}, "run_times": {"this_property": ["Our DFT code, r²SCAN single point, 2 runs (10 atoms): 14 s (36 k-points) and 28 s (144 k-points) on 4 vCPUs (AMD EPYC).", "Our DFT code, r²SCAN single point with band energies, 2 runs (10 atoms, 36 k-points): 17 s (bands at 17 k-points) and 34 s (bands at 62 k-points) on 4 vCPUs (AMD EPYC).", "Our DFT code, HSE06 single point with band energies (10 atoms, 48 k-points, bands at 1 k-point): 2.0 min on 16 vCPUs (AMD EPYC).", "Our DFT code, r²SCAN single point with band energies (10 atoms, 48 k-points, bands at 4 k-points): 8 s on 4 vCPUs (AMD EPYC).", "Our DFT code, r²SCAN DFPT Γ-point phonons, permittivity and Born charges with their ground state (10 atoms, 80 k-points, 270-point k-mesh for the density and further k-points of its own for the field's response): 1.7 min on 16 vCPUs (AMD EPYC).", "pydefect, finite-size charge corrections, 23 runs: 2 s each on 4 vCPUs, summing to 46 s.", "Its runs, timed or not, include those on the perfect crystal, and any on an element, but not those behind its hull of competing phases."]}}